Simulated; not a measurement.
{"formula": "SbPF6", "space_group": "Pm", "property": "Bader charges", "method": {"name": "r²SCAN+rVV10, with Bader's analysis of the density", "program": "our DFT code", "known_error": "In our tests on over 100 crystals, our DFT code's and VASP's mean charges of an element differed by 0.01 e in the median, and by about 0.3 e at most, in perchlorates, where our DFT code's match a calculation with all the electrons."}, "notes": ["Sites are numbered by element in the order of the structure's list, and are given only where an element's atoms differ by 0.05 e or more.", "A Bader charge is not an oxidation state: in a salt it's usually smaller, and in an alloy it also counts how the atoms share the space.", "Our own script averages the atoms' charges, and gives any maximum of the density on a bond between two like atoms of a non-metal or metalloid to those atoms.", "The values leave out spin–orbit coupling.", "The remaining notes are on the crystal's structure and ground state.", "The gap of a halide in r²SCAN+rVV10 is typically 25 to 35% too narrow, by our tests."], "caution": "The crystal's structure or ground state is in some doubt; see the notes after the results.", "structure": {"cell": {"a": 4.428, "b": 7.92, "c": 4.208, "beta": 118.69}, "sites": [["Sb", "1a", 0, 0, 0], ["P", "1b", 0.4557, 0.5, 0.4587], ["F", "1a", 0.8952, 0, 0.4393], ["F", "1b", 0.794, 0.5, 0.4208], ["F", "2c", 0.2662, 0.3523, 0.1765], ["F", "2c", 0.6457, 0.1684, 0.8151]], "relaxed_in": "r²SCAN+rVV10", "starting_structure": "a calculated one from the Open Quantum Materials Database"}, "values": {"mean_charges_e": {"Sb": 2.25, "P": 2.47, "F": -0.79}, "charges_of_unlike_sites_e": {"F1": -0.78, "F2": -0.83, "F3": -0.83, "F4": -0.73}, "mean_basin_volumes_Å3": {"Sb": 19.4, "P": 13.6, "F": 15.8}}, "ground_state": {"method": "r²SCAN+rVV10", "program": "our DFT code", "energy_above_hull_meV_per_atom": 54, "magnetic_order": "none"}, "notes_on_the_results": {"notes": ["The remaining notes are on the crystal's structure and ground state.", "The crystal's relaxation moved far from the starting structure."]}, "run_times": {"this_property": ["Our DFT code, r²SCAN+rVV10 single point with Bader charges (8 atoms, 320 k-points): 25 s on 4 vCPUs (AMD EPYC)."]}}